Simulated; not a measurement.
{"formula": "BaPb2BrF5", "space_group": "P4/nmm", "property": "effective masses", "method": {"name": "r²SCAN without spin–orbit coupling or phonons, as the bare bands' conductivity masses, averaged over each edge's carriers at 300 K", "program": "The DFT code and BoltzTraP2 26.3.1", "known_error": "Without spin–orbit coupling, masses in compounds of Tl, Pb, Bi, Po or At can be far off, and in our tests on two lead chalcogenides were about four times the measured ones or more."}, "notes": ["A carrier's mass is the harmonic mean over directions.", "The distance to the next band is the least at one k-point, among the states within 0.1 eV of the edge.", "Spin–orbit coupling on its heavy atoms can change the masses markedly.", "Spin–orbit coupling splits a degenerate valence top, and can make the holes' density-of-states mass lighter.", "Values are capped at 50 mₑ. A heavier mass is only rough, and the interpolation's noise can make it far too light.", "The remaining notes are on the crystal's structure and ground state.", "Without spin–orbit coupling, the gap in r²SCAN of a halide of Tl or Pb is typically about 10% too narrow.", "With spin–orbit coupling a gap in r²SCAN is usually too narrow, so it needn't be nearer the real one than the gap without."], "values": {"electron_mass_mₑ": 0.51, "electron_masses_by_direction_mₑ": {"in the ab plane": 0.53, "along c": 0.48}, "electron_density_of_states_mass_mₑ": 0.51, "effective_density_of_conduction_states_at_300_K_per_cm3": 9e+18, "conduction_bottom_at": "Γ", "distance_to_the_next_conduction_band_eV": 0.9, "hole_mass_mₑ": 2.2, "hole_masses_by_direction_mₑ": {"in the ab plane": 1.5, "along c": "over 50"}, "hole_density_of_states_mass_mₑ": 4.7, "effective_density_of_valence_states_at_300_K_per_cm3": 2.6e+20, "valence_top_at": "A", "distance_to_the_next_valence_band_eV": 0.0}, "structure": {"origin_choice": 2, "cell": {"a": 5.954, "c": 9.731}, "sites": [["Ba", "2a", 0.75, 0.25, 0], ["Pb", "2c", 0.25, 0.25, 0.2752], ["Pb", "2c", 0.25, 0.25, 0.6795], ["Br", "2b", 0.75, 0.25, 0.5], ["F", "2c", 0.25, 0.25, 0.0387], ["F", "8j", 0.0156, 0.0156, 0.8137]], "relaxed_in": "r²SCAN", "starting_structure": "a calculated one from the Materials Project"}, "ground_state": {"method": "r²SCAN", "program": "dft", "energy_above_hull_meV_per_atom": 0, "magnetic_order": "none"}, "notes_on_the_results": {"notes": ["Holes, whose edge lies at A: 1.48 mₑ in the ab plane and 63 along c, with a harmonic mean of 2.20. Their density-of-states mass, with all bands and valleys, is 4.70 mₑ. Two bands meet at the edge."]}, "run_times": {"this_property": ["r²SCAN single point with band energies, 2 runs (18 atoms, 36 k-points): 11 s (bands at 1 k-point) and 15 s (bands at 24 k-points) on 4 vCPUs (AMD EPYC).", "r²SCAN single point with band energies, 5 runs (18 atoms, 36 k-points): from 18 s (bands at 144 k-points) to 28 s (bands at 320 k-points) on 16 vCPUs (AMD EPYC), summing to 1.8 min.", "BoltzTraP2, band interpolation and Boltzmann transport (18 atoms, 5 bands, 577 irreducible k-points): 10 s on 4 vCPUs (Intel Xeon).", "Together these used 31 vCPU-minutes."]}}